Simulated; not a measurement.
{"formula": "C11H9FN2O3", "space_group": "P-1", "property": "spin–orbit splittings at the band edges", "method": {"name": "r²SCAN with spin–orbit coupling", "program": "dft", "known_error": "In our tests on 11 semiconductors with no atom heavier than tellurium, r²SCAN's split-off energies were typically 5% under the measured ones (in Carrier and Wei, arXiv:cond-mat/0403409), while its gaps are usually too narrow, and its spin splittings have had only one test against measurement (Sakano et al., arXiv:1205.3005)."}, "notes": ["The bands, and so the gap, were made self-consistent with spin–orbit coupling, with no atom moved.", "The crystal has an inversion, which with time reversal keeps every level twofold, so no band's spins are split.", "Coordinates of k are in the reciprocal axes of the conventional cell.", "The remaining notes are on the crystal's structure and ground state.", "In a crystal of molecules, the gap in r²SCAN+rVV10 was typically 35 to 45% narrower than by G₀W₀ in our tests."], "values": {"r²SCAN_gap_without_the_coupling_eV": 3.64, "r²SCAN_gap_with_the_coupling_eV": 3.64, "valence_top_at": "zone-boundary point k = (0.5, 0.5, 0)", "conduction_bottom_at": "zone-boundary point k = (0, 0.5, 0.5)", "valence_spin_splitting_meV": 0, "valence_spin_splitting_coefficient_α_eV_Å": 0, "conduction_spin_splitting_meV": 0, "conduction_spin_splitting_coefficient_α_eV_Å": 0}, "structure": {"cell": {"a": 4.942, "b": 5.751, "c": 17.118, "alpha": 87.26, "beta": 91.31, "gamma": 82.72}, "sites": [["C", "2i", 0.0031, 0.1625, 0.1265], ["C", "2i", 0.0095, 0.3569, 0.6598], ["C", "2i", 0.037, 0.1894, 0.4086], ["C", "2i", 0.0969, 0.5766, 0.8809], ["C", "2i", 0.1667, 0.6415, 0.5677], ["C", "2i", 0.1836, 0.4179, 0.6028], ["C", "2i", 0.1943, 0.4703, 0.3172], ["C", "2i", 0.2166, 0.0942, 0.0686], ["C", "2i", 0.2167, 0.2428, 0.3512], ["C", "2i", 0.3071, 0.5066, 0.8237], ["C", "2i", 0.3877, 0.5292, 0.2587], ["H", "2i", 0.0337, 0.1808, 0.6865], ["H", "2i", 0.0553, 0.0131, 0.4351], ["H", "2i", 0.0712, 0.5278, 0.1259], ["H", "2i", 0.0988, 0.1119, 0.1843], ["H", "2i", 0.1631, 0.9436, 0.8796], ["H", "2i", 0.1848, 0.5263, 0.9395], ["H", "2i", 0.3101, 0.6801, 0.5234], ["H", "2i", 0.3737, 0.1103, 0.3324], ["H", "2i", 0.3987, 0.8356, 0.0161], ["O", "2i", 0.2391, 0.8724, 0.0517], ["O", "2i", 0.3619, 0.234, 0.0404], ["O", "2i", 0.3819, 0.2755, 0.8178], ["N", "2i", 0.4126, 0.7474, 0.2372], ["N", "2i", 0.44, 0.6355, 0.7779], ["F", "2i", 0.3804, 0.2513, 0.5801]], "relaxed_in": "r²SCAN+rVV10", "starting_structure": "a measured one from the Crystallography Open Database"}, "ground_state": {"method": "r²SCAN+rVV10", "program": "dft", "energy_above_hull_meV_per_atom": 295, "magnetic_order": "none"}, "notes_on_the_results": {"notes": ["Without the coupling, neither edge is a threefold level that lies clear of the other bands, so no split-off energy is given.", "The remaining notes are on the crystal's structure and ground state.", "Its volume ends 9% smaller than in the measured structure from which it began. The calculation leaves out thermal and zero-point expansion."]}, "run_times": {"this_property": ["r²SCAN single point, 2 runs (52 atoms): 7 s (24 k-points) and 15 s (98 k-points) on 16 vCPUs (AMD EPYC).", "r²SCAN single point with band energies, 3 runs (52 atoms, 24 k-points): from 7 s (bands at 15 k-points) to 65 s (bands at 60 k-points) on 16 vCPUs, summing to 90 s.", "r²SCAN+SOC single point with band energies (52 atoms, 24 k-points, with a search for the band edges over many further k-points): 18 s on 16 vCPUs (AMD EPYC).", "Together these used 35 vCPU-minutes."]}}